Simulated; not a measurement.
{"formula": "Tl3Sc2CrS6", "space_group": "C2/m", "property": "altermagnetism and spin splitting", "method": {"name": "r²SCAN", "program": "our DFT code", "known_error": "Its classing of a given order agreed with a second analysis for all 137 antiferromagnets in our tests, so it is as sure as the calculated order and structure."}, "notes": ["The values leave out spin–orbit coupling.", "The remaining notes are on the crystal's structure and ground state.", "r²SCAN can choose the wrong magnetic order, or give one to a crystal that really has none."], "caution": "The crystal's structure or ground state is in some doubt; see the notes after the results.", "structure": {"cell": {"a": 6.457, "b": 11.186, "c": 7.754, "beta": 106.09}, "sites": [["Tl", "2a", 0, 0, 0], ["Tl", "4g", 0, 0.3289, 0], ["Sc", "4h", 0, 0.1667, 0.5], ["Cr", "2d", 0, 0.5, 0.5], ["S", "4i", 0.2438, 0, 0.6876], ["S", "8j", 0.2202, 0.3409, 0.6827]], "relaxed_in": "r²SCAN", "starting_structure": "a calculated one from the Alexandria database"}, "values": {"is_altermagnet": false, "largest_spin_moment_within_a_sphere_μB": 2.8}, "ground_state": {"method": "r²SCAN", "program": "our DFT code", "energy_above_hull_meV_per_atom": 28, "magnetic_order": "antiferromagnetic"}, "repeats": [{"of": "an analysis of altermagnetism", "report": ["VASP calculated it again in r²SCAN, from its magnetic order and with no atom moved. The largest moment in an atom's sphere is 2.80 μB, where it was 2.80.", "Spin symmetry: it isn't an altermagnet, since a translation takes one spin's atoms to the other's, which makes the two spins' bands the same at every k-point. None of the orders that the ground state searched is one.", "VASP made no search of its own for magnetic orders."], "run_times": {"this_calculation": ["VASP, r²SCAN single point (24 atoms, 12 k-points, spin-polarised, light settings): 15 min on 4 vCPUs (AMD EPYC).", "VASP, r²SCAN single point (24 atoms, 45 k-points, spin-polarised): 17 min on 16 vCPUs (Intel Xeon).", "Together these used 5.6 vCPU-hours."]}}], "notes_on_the_results": {"notes": ["In the calculated order, spins are opposed in 2/3 of the Cr–Cr pairs at 6.46 Å and in all at 7.75 Å. The real crystal's pattern can be another.", "It isn't an altermagnet, since a translation takes one spin's atoms to the other's, which makes the two spins' bands the same at every k-point. None of the orders that were searched is one.", "The remaining notes are on the crystal's structure and ground state.", "Without a U, the gap in r²SCAN of a compound with moments on an open d shell can be several times too narrow."]}}